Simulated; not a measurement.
{"formula": "HgCrBr3", "space_group": "R-3", "property": "magnetic ordering temperature, exchange couplings and magnons", "method": {"name": "r²SCAN+U+rVV10 (U = 1 eV on Cr) fit to collinear orders' energies, with a classical Monte Carlo", "program": "The DFT code and UppASD 6.0.2", "known_error": "On oxides and fluorides with a U it was mostly too low, and came within a quarter of the measured ordering temperature for 7 of 9 in our first test but only 1 of 11 in a second, where it gave 0.1 to 2 times the measured one, and it was far too high for a ferromagnetic iodide."}, "notes": ["These values belong to the calculated collinear order, which may well not be the real one, and another order would have others.", "The couplings are from the energies of collinear orders, with the relaxed crystal held. 11 runs were made, in cells of up to 20 atoms. The k-meshes have 36 to 81 points.", "The Curie–Weiss temperature is much rougher than an ordering temperature, and can have the wrong sign where couplings compete.", "A coupling's neighbours are the number of such pairs that an atom of its first site has, on average.", "With the same couplings, quantum spins S would have mean-field and Curie–Weiss temperatures (S + 1)/S times as large as these classical ones.", "With a U the couplings and magnons may still be too strong. Classical spins order too low, which can hide that in the temperature.", "The values leave out spin–orbit coupling.", "The remaining notes are on the crystal's structure and ground state.", "In our tests on five chlorides and bromides, the gap in r²SCAN with a U was up to 1.5 eV too narrow.", "r²SCAN+U+rVV10 can choose the wrong magnetic order, or give one to a crystal that really has none."], "caution": "Some of these results are doubtful; see the notes after them.", "structure": {"cell": {"a": 6.308, "c": 26.771}, "sites": [["Hg", "6c", 0, 0, 0.1638], ["Cr", "6c", 0, 0, 0.333], ["Br", "18f", 0.0012, 0.3515, 0.0541]], "relaxed_in": "r²SCAN+U+rVV10 (U = 1 eV on Cr)", "starting_structure": "a calculated one from the Alexandria database"}, "values": {"curie_temperature_K": 32, "mean_field_temperature_K": 83, "curie_weiss_temperature_K": 83, "model_keeps_the_order": true, "magnon_bandwidth_meV": 27, "mean_spins_with_what_they_induce_μB": {"Cr": 3.0}, "chief_couplings": [{"pair": "Cr–Cr", "distance_Å": 3.64, "neighbours": 3, "J_meV": 6.75}, {"pair": "Cr–Cr", "distance_Å": 6.31, "neighbours": 6, "J_meV": 0.25}, {"pair": "Cr–Cr", "distance_Å": 7.28, "neighbours": 3, "J_meV": -0.11}]}, "ground_state": {"method": "r²SCAN+U+rVV10", "program": "dft", "energy_above_hull_meV_per_atom": 82, "magnetic_order": "ferromagnetic", "kind_of_order_is_decided_in_this_method": false}, "notes_on_the_results": {"notes": ["They are fitted to E = −Σ J e·e over pairs of unit vectors, so a positive J favours parallel spins. There are 4 couplings, out to 8.9 Å, which take in those of longer bonds. Of the couplings, 1 is too small to tell from none, and taken as none. The fit misses the energies by 0.15 meV per spin, where those energies span 20 meV per spin.", "All of one atom's couplings add up to: Cr +21.4 meV.", "In the model this order is stable against every small turn, so no spiral, canting or other order lies lower.", "In one direction its order has next to no stiffness, since its layers or chains are hardly coupled or since couplings cancel, and a lone layer or chain of such spins never quite orders. So the Monte Carlo's figure is only an estimate: the temperature at which the order spreads across the finite sample that was simulated, or across one of its layers. Whether and where the real crystal orders would depend on its anisotropy and on quantum fluctuations, which are left out.", "The magnons are from linear spin-wave theory without anisotropy, and some spins twist almost freely, at least in one direction, so no stiffness is given for the long waves.", "The remaining notes are on the crystal's structure and ground state.", "The magnetic order is undecided, since the lowest states are too close to rank with confidence.", "The gap depends on the order: in r²SCAN+U+rVV10 and on the same k-points, another state, with opposed spins and no net moment, has a gap that is 0.05 eV wider."]}, "run_times": {"this_property": ["r²SCAN+U+rVV10 single point, 2 runs (10 atoms, 81 k-points, spin-polarised): 24 to 38 s each on 4 vCPUs (Intel Xeon).", "r²SCAN+U+rVV10 single point, 9 runs (20 atoms, spin-polarised): from 9 s to 35 s (both of those: 36 k-points) on 16 vCPUs, summing to 3.2 min.", "UppASD, classical Heisenberg Monte Carlo temperature scan with the model's ground state and spin waves (2 spins and 12 couplings per cell, supercells of some thousands of spins): 28 s on 16 vCPUs (AMD EPYC).", "Together these used 63 vCPU-minutes."]}}